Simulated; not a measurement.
{"formula": "ZrNi2ZnAl4", "space_group": "I4/mmm", "property": "Bader charges", "method": {"name": "r²SCAN, with Bader's analysis of the density", "program": "our DFT code", "known_error": "In our tests on over 100 crystals, our DFT code's and VASP's mean charges of an element differed by 0.01 e in the median, and by about 0.3 e at most, in perchlorates, where our DFT code's match a calculation with all the electrons."}, "notes": ["A Bader charge is not an oxidation state: in a salt it's usually smaller, and in an alloy it also counts how the atoms share the space.", "Our own script averages the atoms' charges, and gives any maximum of the density on a bond between two like atoms of a non-metal or metalloid to those atoms.", "Electrons between the atoms, as in an electride, count as an atom's unless the density has a maximum there."], "structure": {"cell": {"a": 3.989, "c": 14.46}, "sites": [["Zr", "2a", 0, 0, 0], ["Ni", "4e", 0, 0, 0.2381], ["Zn", "2b", 0, 0, 0.5], ["Al", "8g", 0, 0.5, 0.1468]], "relaxed_in": "r²SCAN", "starting_structure": "a calculated one, made by putting other elements into a structure from the Materials Project or the Crystallography Open Database and relaxing it with the learned potential PET-OMat"}, "values": {"mean_charges_e": {"Zr": 1.07, "Ni": -2.32, "Zn": -0.71, "Al": 1.07}, "mean_basin_volumes_Å3": {"Zr": 15.6, "Ni": 20.4, "Zn": 17.6, "Al": 10.3}}, "ground_state": {"method": "r²SCAN", "program": "our DFT code", "energy_above_hull_meV_per_atom": 35, "magnetic_order": "none"}, "run_times": {"this_property": ["Our DFT code, r²SCAN single point with Bader charges (8 atoms, 800 k-points): 30 s on 4 vCPUs (AMD EPYC)."]}}